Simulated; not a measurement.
{"formula": "CsTl(HF2)2", "space_group": "I422", "property": "band gap", "method": {"name": "HSE06, without phonons or spin–orbit coupling, but for the values that name the coupling", "program": "dft", "known_error": "In our tests on ten halides of Tl or Pb, HSE06 without spin–orbit coupling missed the measured gap by 0.3 eV on average, either way."}, "notes": ["The change that spin–orbit coupling makes to the gap is from HSE06 made self-consistent with it.", "In our tests on five halides of Tl or Pb, HSE06's gap with the coupling was 0.4 to 1.0 eV narrower than the measured one.", "Coordinates of k are in the reciprocal axes of the conventional cell."], "values": {"band_gap_eV": 6.46, "gap_type": "indirect", "valence_top_at": "zone-boundary point k = (0, 0, 1)", "conduction_bottom_at": "zone-boundary point k = (0.5, 0, 0.5)", "least_direct_gap_eV": 7.0, "least_direct_gap_at": "zone-boundary point k = (0.5, 0, 0.5)", "band_gap_with_spin_orbit_eV": 5.97, "least_direct_gap_with_spin_orbit_eV": 6.34}, "structure": {"cell": {"a": 5.962, "c": 7.569}, "sites": [["Cs", "2a", 0, 0, 0], ["Tl", "2b", 0, 0, 0.5], ["H", "4d", 0, 0.5, 0.25], ["F", "8j", 0.1351, 0.6351, 0.25]], "relaxed_in": "r²SCAN", "starting_structure": "a calculated one from the Open Quantum Materials Database"}, "ground_state": {"method": "r²SCAN", "program": "dft", "energy_above_hull_meV_per_atom": 15, "band_gap_eV": 5.64, "band_gap_with_spin_orbit_eV": 5.11, "magnetic_order": "none"}, "run_times": {"this_property": ["HSE06 single point with band energies, 2 runs (8 atoms): 6 s (75 k-points, bands at 5 k-points) and 9 s (3×3×3 k-mesh, bands at 3 k-points) on 16 vCPUs.", "HSE06+SOC single point with band energies (8 atoms, 3×3×3 k-mesh, bands at 3 k-points): 19 s on 16 vCPUs (AMD EPYC).", "Together these used 9.1 vCPU-minutes."]}}